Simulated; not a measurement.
{"formula": "YMgAuGa", "space_group": "F-43m", "property": "Mössbauer parameters", "of": {"nucleus": "197Au"}, "method": {"name": "r²SCAN", "program": "dft", "known_error": "In our tests on ten salts, and no alloy, its splittings missed the measured ones by 0.4 mm/s on average, and by as much where they were small."}, "notes": ["The parameters are for atoms at rest. They are calculated with harder PAW data than usual. Velocities are for the γ ray of 77.3 keV.", "The line was fitted to shifts from −1.47 to +2.45 mm/s, so one outside that range may be further off.", "The values leave out spin–orbit coupling."], "values": {"sites": {"Au": {"isomer_shift_mm_per_s": null, "quadrupole_splitting_mm_per_s": 0}}}, "structure": {"cell": {"a": 6.879}, "sites": [["Y", "4a", 0, 0, 0], ["Mg", "4b", 0.5, 0.5, 0.5], ["Au", "4c", 0.25, 0.25, 0.25], ["Ga", "4d", 0.75, 0.75, 0.75]], "relaxed_in": "r²SCAN", "starting_structure": "a calculated one from the Alexandria database"}, "ground_state": {"method": "r²SCAN", "program": "dft", "energy_above_hull_meV_per_atom": 71, "magnetic_order": "none"}, "notes_on_the_results": {"notes": ["At Au the isomer shift comes out as +5.10 mm/s.", "By Löwdin's projections, Au's d orbitals hold 9.65 electrons. These counts move charge from anions to cations, so they compare only between sites with like neighbours, and to about 0.03 electron.", "The isomer shift is against a source in Pt, from the density at the nucleus by a straight line that is fitted to the measured shifts of 12 sites. It misses those by nearly a fifth of their range, so the shift isn't given as a value."]}, "run_times": {"this_property": ["r²SCAN single point with electric field gradients, 2 runs (4 atoms, 800 eV cutoff): 33 s (17×17×17 k-mesh) and 61 s (23×23×23 k-mesh) on 4 vCPUs (Intel Xeon).", "r²SCAN single point (4 atoms, 14×14×14 k-mesh): 19 s on 4 vCPUs (Intel Xeon).", "Together these used 7.5 vCPU-minutes."]}}